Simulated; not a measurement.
{"formula": "Cs2RbSrF5", "space_group": "Immm", "property": "effective masses", "method": {"name": "r²SCAN without spin–orbit coupling or phonons, as the bare bands' conductivity masses, averaged over each edge's carriers at 300 K", "program": "The DFT code and BoltzTraP2 26.3.1", "known_error": "We have no test on bands as narrow as its holes', whose masses depend strongly on the functional, and whose real carriers often hop as small polarons, while in our tests the electrons' masses of 12 semiconductors were 8% off HSE06's."}, "notes": ["A carrier's mass is the harmonic mean over directions.", "The distance to the next band is the least at one k-point, among the states within 0.1 eV of the edge.", "Values are capped at 50 mₑ. A heavier mass is only rough, and the interpolation's noise can make it far too light.", "Coordinates of k are in the reciprocal axes of the conventional cell.", "The remaining notes are on the crystal's structure and ground state.", "The gap of a halide in r²SCAN is typically 25 to 35% too narrow, by our tests."], "structure": {"cell": {"a": 4.638, "b": 6.691, "c": 14.203}, "sites": [["Cs", "4i", 0, 0, 0.2848], ["Rb", "2b", 0, 0.5, 0.5], ["Sr", "2d", 0.5, 0, 0.5], ["F", "2c", 0.5, 0.5, 0], ["F", "8l", 0, 0.2518, 0.1218]], "relaxed_in": "r²SCAN", "starting_structure": "a calculated one from the Alexandria database"}, "values": {"electron_mass_mₑ": 0.53, "electron_masses_by_direction_mₑ": {"along b": 0.49, "along a": 0.5, "along c": 0.6}, "electron_density_of_states_mass_mₑ": 0.52, "effective_density_of_conduction_states_at_300_K_per_cm3": 9.4e+18, "conduction_bottom_at": "Γ", "distance_to_the_next_conduction_band_eV": 1.06, "hole_mass_mₑ": 12, "hole_masses_by_direction_mₑ": {"along b": 7.4, "along c": 9.5, "along a": "over 50"}, "hole_density_of_states_mass_mₑ": 24, "effective_density_of_valence_states_at_300_K_per_cm3": 3e+21, "valence_top_at": "near k = (0.15, 0.19, 1)", "distance_to_the_next_valence_band_eV": 0.0}, "ground_state": {"method": "r²SCAN", "program": "dft", "energy_above_hull_meV_per_atom": 74, "magnetic_order": "none"}, "notes_on_the_results": {"notes": ["Holes, whose edge lies at a point near k = (0.15, 0.19, 1): 7.41 mₑ along b, 9.46 along c and 84 along a, with a harmonic mean of 11.9. Their density-of-states mass, with all bands and valleys, is 24.2 mₑ. At the edge's own wavevector, the next band lies 0.09 eV lower. Among the states within 0.1 eV of the edge, that vertical distance falls to zero."]}, "run_times": {"this_property": ["r²SCAN single point with band energies, 2 runs (9 atoms, 48 k-points): 14 s (bands at 1 k-point) and 27 s (bands at 50 k-points) on 4 vCPUs (Intel Xeon).", "r²SCAN single point with band energies, 4 runs (9 atoms, 48 k-points): from 10 s to 13 s (both of those: bands at 320 k-points) on 16 vCPUs (Intel Xeon), summing to 46 s.", "BoltzTraP2, band interpolation and Boltzmann transport (9 atoms, 10 bands, 481 irreducible k-points): 6 s on 4 vCPUs (AMD EPYC).", "Together these used 15 vCPU-minutes."]}}